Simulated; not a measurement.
{"step": "N2O* → NO* + N*", "covered_by": "acac*, 5 in the cell, or 3.1 a nm²", "abbreviations": {"acac": "acetylacetonate, C5H7O2"}, "face": "Ir(111)", "about": "Part of a network of reactions for the thermal atomic layer deposition of Ir on itself. The slab was cut from the crystal at rev-vdW-DF2's lattice (a = 3.859 Å), and is 11.1 Å thick, with its lowest 67% of atoms held. In rev-vdW-DF2's tests of this slab with Cl, CO and an adatom, a finer k-mesh than the energies' moved an energy of adsorption by up to 0.02 eV (1.0%), a wider cell (where the site was the same) by 0.05 eV (2.3%), and more held layers by 0.06 eV (2.9%), where the percentages are of those energies' mean size.", "method": "Plane-wave PAW DFT in our DFT code. rev-vdW-DF2 made the structures and vibrations, from starts that learned potentials proposed, and r²SCAN+rVV10, optB88-vdW and RPBE are single points on those structures. optB88-vdW is close kin to rev-vdW-DF2, so their agreement shows little. RPBE has no dispersion, so it binds large fragments too weakly, to the slab and to each other. A star marks what is adsorbed. Energies are electronic, with no zero-point energy unless they say so. PET-MAD ran with D3 dispersion. The slab is Ir150, with its lowest 100 atoms held, in a cell of 1.61 nm² by 30 Å, with a dipole correction. Its k-mesh is 2×2 shifted for structures and 3×3 shifted for energies, which are extrapolated from a Gaussian smearing of 0.2 eV. Each energy had a search for lower electronic states. rev-vdW-DF2's also tested for a magnet, and the other methods have spin only where it found one. In a bond or a structure the slab's atoms are marked (s) and the layer's (l), and z is from the slab's highest atom under the layer alone. Atoms count as bonded within 1.22 times the sum of their covalent radii plus 0.1 Å, and hollows of different stacking aren't told apart. Wavenumbers are with the slab held still, so by the reduced mass the stretch of a bond to one of its atoms is too low, by up to about half where that atom is much the lighter. The layer is held still too, so the stretch of a heavy atom's bond to one of its light atoms can be several times too low. The layer's copies are spectators, and whatever the equation names is added to them. Every structure has that same count, which stay whole on the slab but are arranged anew, and its energy is taken against the layer alone, as its own search arranged it, which needn't be the lowest way. What is added can squeeze the spectators into the rest of a small cell, which can cost more than on a wide face at this coverage. Only a metal atom that is added, bare or in a complex, may bond to spectators, and not if one of its ligands is their like. Any other bond to one counts as another species, and so as another step. Whether such a layer would form, or last at a process's temperature, isn't tested here. Each reactant and product is at its lowest found, in a cell of its own with the whole layer. But N2O* was sought by landing the free molecule, so a lower form may lie behind a barrier. A path may pass through such a form, and the values still count from the given one.", "the_layer_alone_in_rev-vdW-DF2": {"copies_by_their_bonds": {"C to 1 Ir; O to 1 Ir (×2)": 3, "C to 1 Ir (×2); O to 1 Ir (×2)": 2}}, "search": "The learned potential PET-MAD began 18 scans and 40 guesses with the bonds half made, tried tops in 64 further arrangements of the spectators, and refined the lowest. Another search began from a low pose of N2O* that DFT had relaxed, and DFT also tried pulling that apart. DFT tried only the lowest few paths, and a lower one may exist. Moves between sites, of the spectators too, are taken to be faster than the step.", "known_errors": ["Against 15 barriers of small molecules on Ru, Rh, Ir and NiAl, derived from measurements (three are those of functionals that match molecular beams, one of them RPBE), the mean absolute error was 0.41 eV (46% of the mean size) in rev-vdW-DF2, 0.50 (55%) in r²SCAN+rVV10, 0.35 (39%) in optB88-vdW and 0.16 (18%) in RPBE. On average rev-vdW-DF2 put the 7 from the gas 0.56 eV (77%) too low, the 5 splittings on the surface 0.29 eV (31%) too low and the 3 recombinations 0.28 eV (22%) too high. In rev-vdW-DF2, 29 differences between them of over 0.2 eV (0.87 on average) were 58% off, and 86% had the right sign. So rev-vdW-DF2 missed our pass mark (0.2 eV and 25%, with differences under 50% off and 85% right in sign). RPBE met it. Trends between faces are barely tested. No measured case had a halogen, a precursor or a large ligand, or was on Mo or a silicide.", "That check is of clean faces. Among spectators only two values were checked, water's binding among O on Ru and CO's barrier to burning among O on Rh (with 0.44 of a layer, against the measured 0.5), and the mean absolute error was 0.18 eV (20% of the mean size) in rev-vdW-DF2, 0.33 (37%) in r²SCAN+rVV10, 0.18 (21%) in optB88-vdW and 0.27 (30%) in RPBE. These are too few for a pass.", "A lower arrangement may exist. A fragment that is no step's reactant has seldom had such a start.", "Of 161 random states and tops on covered faces, a search twice as long from another seed found one lower by over 0.1 eV for 29 (18%), by 1.12 eV at most, and only a higher one for 25. It found one for 1 of the 2 that had none.", "In 14 random cases with no spin in the narrower cells, VASP's r²SCAN+rVV10 gave the saddles' heights over their two ends within 0.008 eV of this program's on average (1.0% of their mean size), and 0.04 eV at worst."], "outcome": "The top is a saddle that was converged on DFT's forces, with a negative curvature along its mode. DFT relaxations from its two sides gave the structures before and after it. Those could stop at 0.05 eV/Å, so either may be a shelf and no true minimum.", "top_above_the_reactants_eV": {"covered": {"rev-vdW-DF2": 0.79, "r²SCAN+rVV10": 0.78, "optB88-vdW": 0.87, "RPBE": 0.87, "range": "0.09 eV, 11% of their mean size (0.09 eV without RPBE)"}, "clean": {"rev-vdW-DF2": 0.31, "r²SCAN+rVV10": 0.38, "optB88-vdW": 0.37, "RPBE": 0.33}}, "top_above_the_free_molecule_eV": {"covered": {"r²SCAN+rVV10": -0.31, "optB88-vdW": 0.05, "RPBE": 1.53, "signs": "differ"}, "clean": {"rev-vdW-DF2": -0.25, "r²SCAN+rVV10": -0.36, "optB88-vdW": -0.22, "RPBE": 0.59}}, "top_above_the_products_eV": {"covered": {"rev-vdW-DF2": 1.44, "r²SCAN+rVV10": 1.51, "optB88-vdW": 1.48, "RPBE": 1.58, "range": "0.14 eV, 9% of their mean size (0.07 eV without RPBE)"}, "clean": {"rev-vdW-DF2": 1.67, "r²SCAN+rVV10": 1.81, "optB88-vdW": 1.61, "RPBE": 1.5}}, "reaction_energy_eV": {"covered": {"rev-vdW-DF2": -0.65, "r²SCAN+rVV10": -0.73, "optB88-vdW": -0.61, "RPBE": -0.72, "range": "0.12 eV, 18% of their mean size (0.12 eV without RPBE)", "signs": "agree"}, "clean": {"rev-vdW-DF2": -1.36, "r²SCAN+rVV10": -1.42, "optB88-vdW": -1.24, "RPBE": -1.17}}, "rise_of_the_top_from_the_clean_face_eV": {"r²SCAN+rVV10": 0.05, "optB88-vdW": 0.26, "RPBE": 0.95, "signs": "agree"}, "entrance": {"about": "A rough estimate of what it costs to get through the layer. PET-MAD pressed the molecule through the layer onto the slab and lifted it off in several ways, and DFT relaxed only the highest point of the lowest one or two, with the height of its centre held and springs that keep its bonds from stretching far, which can raise it. A point whose layer then moved by over 0.8 Å is passed over, so the easiest way in may be lower. It lay 2.7 Å from the slab. That is no saddle, it includes any rearranging of the layer, and the factor has no entropy.", "above_the_free_molecule_eV": {"r²SCAN+rVV10": 0.17, "optB88-vdW": 0.27, "RPBE": 1.0, "signs": "agree"}, "°C": [200, 300, 400], "log10_Boltzmann_factor": {"rev-vdW-DF2": [-2.7, -2.2, -1.9], "r²SCAN+rVV10": [-1.8, -1.5, -1.3], "optB88-vdW": [-2.9, -2.4, -2.0], "RPBE": [-10.7, -8.8, -7.5], "range": [8.9, 7.3, 6.2], "range_without_RPBE": [1.1, 0.9, 0.7]}}, "rates": {"about": "By transition-state theory, at kT/h over the highest in free energy of the top and the two sides, with no tunnelling, diffusion or count of equivalent paths. Where two fragments meet, a constant is per site, and is to be multiplied by both coverages. The adsorbate's atoms vibrate harmonically on a rigid slab, with imaginary modes and those under 50 cm⁻¹ raised to that, which understates the entropy of what is loosely bound. They leave out the layer's own vibrations and the entropy of its arrangements.", "°C": [200, 300, 400], "forward": {"rev-vdW-DF2_zero_point_change_to_the_top_eV": -0.04, "rev-vdW-DF2_prefactor_over_the_top_at_300_°C_per_s": "3.3e+12", "log10_rate_constant_per_s": {"rev-vdW-DF2": [4.5, 5.9, 6.9], "r²SCAN+rVV10": [4.6, 6.0, 7.0], "optB88-vdW": [3.7, 5.2, 6.3], "RPBE": [3.7, 5.2, 6.3], "range": [0.9, 0.8, 0.7], "range_without_RPBE": [0.9, 0.8, 0.7]}}, "backward": {"rev-vdW-DF2_zero_point_change_to_the_top_eV": -0.03, "rev-vdW-DF2_prefactor_over_the_top_at_300_°C_per_s": "5.9e+12", "log10_rate_constant_per_s": {"rev-vdW-DF2": [-2.3, 0.4, 2.2], "r²SCAN+rVV10": [-3.0, -0.3, 1.7], "optB88-vdW": [-2.7, 0.1, 2.0], "RPBE": [-3.8, -0.9, 1.2], "range": [1.5, 1.3, 1.0], "range_without_RPBE": [0.7, 0.7, 0.5]}}, "from_the_gas": {"about": "Of an ideal gas that is trapped at every collision, and then either leaves or takes this step, on 15 sites a nm². It assumes a free way to where the path begins, which may be a ready hole in the layer, so the real chance may be orders of magnitude lower, as by the entrance's factor.", "collisions_per_site_and_s_at_10_Pa": [12000.0, 11000.0, 10000.0], "log10_chance_per_collision_if_the_way_in_is_free": {"rev-vdW-DF2": [-2.7, -2.9, -3.1], "r²SCAN+rVV10": [-0.7, -1.2, -1.6], "optB88-vdW": [-4.4, -4.3, -4.2], "RPBE": [-20.2, -17.4, -15.3], "range": [19.5, 16.2, 13.7], "range_without_RPBE": [3.7, 3.1, 2.6]}}}, "in_rev-vdW-DF2": {"apart": {"N2O*": "N to 1 Ir; O to 1 Ir", "N*": "N to 3 Ir", "NO*": "N to 3 Ir"}, "along_the_path": {"before": {"eV_against_the_top_on_the_structures_mesh": -0.08, "parting_N1–N2_Å": 1.39, "bonded": "N to 3 Ir; N to 1 Ir; O to 1 Ir"}, "top": {"eV_against_the_top_on_the_structures_mesh": 0.0, "parting_N1–N2_Å": 1.69, "bonded": "N to 3 Ir; N to 1 Ir; O to 1 Ir"}, "after": {"eV_against_the_top_on_the_structures_mesh": -0.79, "parting_N1–N2_Å": 2.85, "bonded": "N to 3 Ir; N to 2 Ir; O to 1 Ir"}}, "at_the_top": {"bonds_to_the_slab_Å": {"N1–Ir(s)": [1.94, 2.05, 2.07], "N2–Ir(s)": [2.1], "O3–Ir(s)": [2.19]}, "own_bonds_Å": {"N1–N2": 1.69, "N2–O3": 1.29}, "bader_charge_e": -1.18, "bader_charges_e": {"N1": -0.65, "N2": 0.04, "O3": -0.56}, "work_function_eV": {"the_layer_alone": 3.24, "with_it": 3.5}, "wavenumbers_cm-1": "199i 197 254 316 381 497 561 660 1029", "to_the_nearest_spectators_Å": ["O3–H(l) 2.53", "O3–H(l) 2.56", "N2–H(l) 2.68"], "structure_Å": "N1 0.00 0.00 1.14; N2 0.98 1.12 1.93; O3 0.37 2.26 1.94; Ir(s) 0.08 -1.78 0.12; Ir(s) -1.29 0.61 -0.17; Ir(s) 1.55 0.70 -0.05; Ir(s) 0.15 2.99 -0.11; H(l) -1.27 1.42 3.67; H(l) 1.15 4.64 2.45; H(l) 3.22 1.98 3.13"}}, "notes": ["Some of the clean face's values are from a cell of another width.", "In RPBE the reactant lies above the free molecule at this structure, so barriers and rates from that state mean little there."], "doubts": ["Some of these results are doubtful; see the notes after them."], "notes_on_the_results": {"doubts": ["In rev-vdW-DF2 2 of 7 starts of N2O* didn't stay as they were. The lowest of those became N2* + O*, 2.01 eV below the given state, which may be short-lived."]}, "run_times": ["a search for a fragment's layers with the learned potential PET-MAD (276 atoms): 7,503 s on 16 vCPUs (AMD EPYC).", "anneals by molecular dynamics, and relaxations with a learned potential, and not DFT (220 atoms): 168 s on one shared H100.", "relaxations with a learned potential, and not DFT (220 atoms): 5 s on one shared H100.", "rev-vdW-DF2 relaxation of a slab in our DFT code, 5 runs (220 atoms): 373 to 1,259 s each on 16 vCPUs (AMD EPYC, Intel Xeon).", "a run of our DFT code that needed more memory (220 atoms): 724 s on 32 vCPUs (AMD EPYC).", "rev-vdW-DF2 single point on a slab in our DFT code, with a search for lower electronic states (220 atoms): 925 s on 60 vCPUs (Intel Xeon).", "a search for a fragment's poses with the learned potential PET-MAD (153 atoms): 1,184 s on 16 vCPUs (AMD EPYC).", "a search for a step's saddles with the learned potential PET-MAD, 4 runs (153 to 223 atoms): 1,284 to 3,909 s each on 16 vCPUs (AMD EPYC, Intel Xeon).", "a search for a fragment's poses among spectators with the learned potential PET-MAD (223 atoms): 4,529 s on 16 vCPUs (Intel Xeon).", "rev-vdW-DF2 search for a saddle and its ends in our DFT code, with the learned potential PET-MAD choosing the steps, 4 runs (223 atoms): 1,635 to 5,476 s each on 16 vCPUs (AMD EPYC, Intel Xeon).", "rev-vdW-DF2 single point on a slab in our DFT code, with a search for lower electronic states, 2 runs (220 to 223 atoms): 1,317 to 3,268 s each on 32 vCPUs (Intel Xeon).", "r²SCAN+rVV10 single point on a slab in our DFT code, with a search for lower electronic states, 2 runs (220 to 223 atoms): 532 to 704 s each on 32 vCPUs (AMD EPYC, Intel Xeon).", "optB88-vdW single point on a slab in our DFT code, with a search for lower electronic states, 2 runs (220 to 223 atoms): 130 to 193 s each on 32 vCPUs (AMD EPYC, Intel Xeon).", "RPBE single point on a slab in our DFT code, with a search for lower electronic states, 2 runs (220 to 223 atoms): 128 to 183 s each on 32 vCPUs (AMD EPYC).", "rev-vdW-DF2 single point on a slab in our DFT code, with a search for lower electronic states (220 atoms): 176 s on 16 vCPUs (AMD EPYC).", "rev-vdW-DF2 force constants of an adsorbate by finite differences in our DFT code (223 atoms): 1,596 s on 16 vCPUs (Intel Xeon)."]}